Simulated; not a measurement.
{"formula": "RbCaCdCl5", "space_group": "C2/c", "property": "orbital make-up of the electronic states", "method": {"name": "r²SCAN+rVV10, with Löwdin's projections of the states", "program": "our DFT code", "known_error": "In our tests on 61 crystals, our DFT code and VASP agreed within 0.05 eV on a centre and 1 point on a share nine times in ten, but another choice of orbitals often changes a share by 10 to 60% of itself, and typically moves a centre by 0.1 eV, or by 0.3 for an early metal's d and 0.7 for a metal's p."}, "notes": ["Our DFT code projects the states on free atoms' orbitals, made orthogonal by Löwdin's method, and our own script averages over energy, so counts and shares are approximate.", "A shell's centre is the mean energy of the middle 80% of its filled states, over all its element's atoms, and its marks are the means around their 10% and 90% points. Its count includes its share of the bonds, so a formally empty shell has one too.", "In our tests against measurement (in arXiv:1505.05245 and arXiv:2007.11150), r²SCAN put the d states of Zn and Cd 1.6 to 3.2 eV too high.", "Energies are from the valence-band top, and states are counted down to −17 eV. A shell may have gaps between its marks, so its centre is a mean and needn't be a level. Weight in a distant band can pull a mark far out, and the centre too.", "The shares of the highest filled and the lowest empty state are means over any states that are degenerate with them. Those within 0.3 eV can differ, since a flatter band nearby can outweigh that state.", "The empty d shell of Ca is projected on for the shares, and not for the counts.", "The d shell of Ca is wide enough to take in part of the neighbours' states, so its weight in the filled states can be too high.", "These states are calculated without spin–orbit coupling, which would split Rb 4p.", "The remaining notes are on the crystal's structure and ground state.", "The gap of a halide in r²SCAN+rVV10 is typically 25 to 35% too narrow, by our tests."], "caution": "Some of these results are doubtful; see the notes after them.", "values": {"filled_shells": {"Rb 4p": {"electrons_per_atom": 6.0, "centre_eV": -8.18, "lower_mark_eV": -8.2, "upper_mark_eV": -8.1}, "Cd 4d": {"electrons_per_atom": 10.0, "centre_eV": -6.37, "lower_mark_eV": -6.5, "upper_mark_eV": -5.8}, "Cl 3p": {"electrons_per_atom": 5.7, "centre_eV": -0.96, "lower_mark_eV": -2.2, "upper_mark_eV": -0.2}}, "shares_within_0.3_eV_of_the_valence_band_top_percent": {"Cl 3p": 97, "Cd 4d": 1, "Ca 3d": 1, "the rest": 1}, "shares_within_0.3_eV_of_the_conduction_band_bottom_percent": {"Cl 3p": 13, "Ca 3d": 4, "the rest": 83}, "shares_of_the_highest_filled_state_percent": {"Cl 3p": 98, "Cd 4d": 1, "the rest": 1}, "shares_of_the_lowest_empty_state_percent": {"Cl 3p": 10, "Ca 3d": 4, "the rest": 86}}, "structure": {"cell": {"a": 8.875, "b": 12.19, "c": 9.742, "beta": 111.35}, "sites": [["Rb", "4e", 0, 0.3446, 0.25], ["Ca", "4a", 0, 0, 0], ["Cd", "4e", 0, 0.6825, 0.25], ["Cl", "4e", 0, 0.0818, 0.25], ["Cl", "8f", 0.118, 0.2052, 0.6043], ["Cl", "8f", 0.1836, 0.4356, 0.9496]], "relaxed_in": "r²SCAN+rVV10", "starting_structure": "a calculated one from the Alexandria database"}, "ground_state": {"method": "r²SCAN+rVV10", "program": "our DFT code", "energy_above_hull_meV_per_atom": 60, "magnetic_order": "none"}, "notes_on_the_results": {"notes": ["The highest energy at which Rb 4p holds most of the states is −8.14 eV, and the next band begins 1.65 eV above that.", "The rest of the states lies in shells that aren't named, such as most elements' outer s, or in no orbital, as between the atoms. At the conduction-band bottom it is so large that the named shells are a poor description. Most metals' empty p shells aren't projected on, so their neighbours' counts and shares take in part of that weight."]}, "run_times": {"this_property": ["Our DFT code, r²SCAN+rVV10 single point with density of states, 2 runs (16 atoms, 48 k-points, 384-point k-mesh for the density of states): 19 to 83 s each on 16 vCPUs.", "Of these, the runs added for the analysis of the shells (methods run: r²SCAN+rVV10) used 22 vCPU-minutes.", "Of these, the runs added for the analysis of the band edges (methods run: r²SCAN+rVV10) used 5.1 vCPU-minutes.", "A calculation may also rest on runs that weren't added for it."]}}